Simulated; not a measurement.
{"formula": "YHfRh2", "space_group": "P4/mmm", "property": "plasma frequency and Fermi velocity", "method": {"name": "r²SCAN", "program": "The DFT code and BoltzTraP2 26.3.1", "known_error": "In our tests on 28 metals, its plasma frequencies missed the measured ones by 13% in the median and were mostly too high, most of all in the magnets Fe and FeSn, at 1.7 and 2.6 times the measured."}, "notes": ["BoltzTraP2 interpolated the bands from 270 irreducible k-points. The sums over the Fermi surface are at 300 K, without spin–orbit coupling. The plasma frequency is Drude's, unscreened. All electrons are taken to have one mean free path λ, which isn't calculated. Correlations that make electrons heavier are left out."], "caution": "The crystal's structure or ground state is in some doubt; see the notes after the results.", "structure": {"cell": {"a": 4.779, "c": 3.232}, "sites": [["Y", "1a", 0, 0, 0], ["Hf", "1c", 0.5, 0.5, 0], ["Rh", "2e", 0, 0.5, 0.5]], "relaxed_in": "r²SCAN", "starting_structure": "a calculated one from the Alexandria database"}, "values": {"plasma_frequency_eV": 5.64, "rms_fermi_velocity_1e5_m_per_s": 5.93, "resistivity_times_mean_free_path_1e-16_ohm_m2": 9.71, "lowest_plasma_frequency_eV": 4.52, "highest_plasma_frequency_eV": 6.12, "resistivity_times_mean_free_path_along_best_axis_1e-16_ohm_m2": 8.4, "resistivity_times_mean_free_path_along_worst_axis_1e-16_ohm_m2": 14.1}, "ground_state": {"method": "r²SCAN", "program": "dft", "energy_above_hull_meV_per_atom": 72, "magnetic_order": "none"}, "notes_on_the_results": {"notes": ["The plasma frequency is 6.12 eV in the ab plane and 4.52 along c, with a root mean square of 5.64. On their own k-mesh, these sums have 0.64 states per eV and atom at the Fermi level.", "The resistivity times λ is 8.40 × 10⁻¹⁶ Ω m² in the ab plane and 14.1 along c, with a harmonic mean of 9.71.", "The remaining notes are on the crystal's structure and ground state.", "Another structure of this formula, one from Alexandria in space group P4/mmm too but with its atoms arranged differently, lies 66 meV per atom below the crystal."]}, "run_times": {"this_property": ["r²SCAN single point with band energies, 3 runs (4 atoms, 588 k-points): from 7 s (bands at 270 k-points) to 22 s (bands at 320 k-points) on 4 vCPUs, summing to 47 s.", "BoltzTraP2, band interpolation and Boltzmann transport, 2 runs (4 atoms, 6 bands): 6 s (110 irreducible k-points) and 6 s (270 irreducible k-points) on 4 vCPUs (AMD EPYC).", "Together these used 3.9 vCPU-minutes."]}}